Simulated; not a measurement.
{"title": "First ligand exchange, on hydroxylated monoclinic HfO₂(-111), with 2.3 terminal OH and 2.3 bridging OH per nm²: SiMe₃(OMe) binds at O–H and loses OMe as MeOH", "sort": "first ligand exchange", "process": "Steps of this sort occur in an inhibitor's adsorption for area-selective deposition. These molecules and this surface are one of many combinations that were calculated for comparison, and need not be a working process.", "equation": "O–H* + SiMe₃(OMe) → O–SiMe₃* + MeOH", "notation": "A star marks what is bound to the surface. Me is methyl and OMe is methoxo.", "surface": "hydroxylated monoclinic HfO₂(-111), with 2.3 terminal OH and 2.3 bridging OH per nm²", "molecules": ["SiMe₃(OMe), methoxytrimethylsilane", "MeOH, methanol"], "series": [{"series": "on several surfaces: SiMe₃(OMe) binds at X–H and loses OMe as MeOH", "what_changes": "the surface", "here": "hydroxylated monoclinic HfO₂(-111), with 2.3 terminal OH and 2.3 bridging OH per nm²"}, {"series": "on hydroxylated monoclinic HfO₂(-111), with 2.3 terminal OH and 2.3 bridging OH per nm²: SiMe₃L binds at O–H and loses L as HL", "what_changes": "the ligand L", "here": "OMe"}, {"series": "on hydroxylated monoclinic HfO₂(-111), with 2.3 terminal OH and 2.3 bridging OH per nm²: a precursor of Si binds at O–H and loses OMe as MeOH", "what_changes": "the rest of the precursor", "here": "SiMe₃(OMe)"}], "method": {"slab": "The slab was cut from the bulk crystal, with 3 trilayers, of which the lowest is held. Water was split on it, at places that were sought with the learned potential PET-MAD and ranked in r²SCAN+rVV10. Its back has the same ending, which is held too. The cell has r²SCAN+rVV10's own lattice constants. A terminal OH can lean over to bridge two Hf at almost no change of energy, so an adsorbate can move it. On the like face of ZrO₂ every OH is bridging. For this record DFT relaxed all but the 45 held atoms of the slab's 126 (Hf₃₆H₁₂O₇₈), in a periodic cell of 11.87 by 12.09 Å at 114° (1.31 nm²) that is 27.5 Å high.", "dft": "Plane-wave PAW DFT in our DFT code, with a cutoff of 540 eV (around which the plane waves fade out), the Γ point alone, Gaussian smearing of 0.01 eV and a dipole correction. Each gas is one molecule in a box, at the same cutoff. Structures were converged on r²SCAN+rVV10's own forces, to 0.03 eV/Å unless a doubt says otherwise, by our optimiser, in which a learned potential only chooses the next point. Each energy is then a single point with a search for lower electronic states, magnetic ones included. The values in HSE06-D3(BJ), rev-vdW-DF2, RPBE and ωB97M-V are such single points on r²SCAN+rVV10's structures, and not those methods' own minima or saddles. RPBE has no dispersion term, so can put a state that dispersion binds, as it does a large adsorbed molecule, far too high.", "search": "Paths were searched with the potential PET-MAD (PET-MAD-S 1.6, learned from r²SCAN without spin), with D3(BJ) added. From 8 choices of reacting atoms it relaxed 224 poses with the bonds half made, tried to climb from 36 of them to saddles, and drove the bonds from 20 other starts, and found 12 paths, repeats included. The choices were of these sorts: at an OH bonded to one Hf, with that group's own hydrogen; at an OH bonded to two Hf, with that group's own hydrogen; at an OH bonded to two Hf, with the proton of a neighbour, an OH bonded to one Hf; at an OH bonded to one Hf, with the proton of a neighbour, an OH bonded to two Hf; at an O atom bonded to three Hf, with the proton of a neighbour, an OH bonded to two Hf; at an O atom bonded to three Hf, with the proton of a neighbour, an OH bonded to one Hf. A second learned potential made 190 further searches for saddles and relaxed 200 poses of the adsorbed gas. The path that is given began as the second potential's proposal. 5 of the lowest paths were then tried in DFT. The record gives one that runs downhill from the gas if there is one, and otherwise the lowest, preferring those without side reactions. Each saddle has a negative curvature in DFT, and was followed down on both sides. A lower path, or another reaction altogether, may exist. Any barrier between the gas and the path's start wasn't searched for in DFT.", "zero_point_terms": "They are harmonic, from the vibrations of 12 atoms at and around the reacting bonds, with all the others held. Each is for r²SCAN+rVV10's own states, and needn't suit a method whose value is between others. None is given for a value whose free molecule isn't wholly among those atoms.", "warnings": "The optimiser's points go through the program's interface for dynamics, which can warn of a trajectory's energy whenever the search jumps to an unrelated structure. A real change of electronic state at a given structure shows against its single point, and is then listed as a doubt."}, "known_errors": ["This sort of step missed our check against measurements. Against 4 measured apparent activation energies, of silanes with silica's OH and of water with Al–CH₃, with zero-point terms added, r²SCAN+rVV10 was off by 0.27 eV on average (31% of their mean size), and too low in 2. On the same structures the error was 0.26 eV (30%) in HSE06-D3(BJ), 0.28 eV (33%) in rev-vdW-DF2, 0.48 eV (56%) in RPBE. Of 5 differences over 0.3 eV between those cases, r²SCAN+rVV10 had the right sign in 3, and was off by 0.45 eV (55%) on average. One reference was measured in supercritical CO₂, and one is our slope through two measured rates. No barrier of a metal precursor, or on a nitride, was checked. As a rough test of energies, one molecule's ligand exchanges in r²SCAN+rVV10 released this share of a whole cycle's measured heat, which includes the film's condensation: 72% for Al₂O₃.", "In 97 random steps of this kind, searched with one potential, a second search with twice the tries found a path more than 0.1 eV lower, or one with no barrier, in 16, where barriers averaged 0.9 eV. Three slower ones hadn't ended, and neither search can find a mechanism that wasn't among its routes.", "On our structures, mostly of non-metals, VASP's single points repeated 133 of r²SCAN+rVV10's barriers to 0.008 eV on average (1% of their mean size), and 159 reaction energies to 0.012 eV (1%). A finer k-mesh moved such values by under 0.01 eV on average (under 1%), and by 0.17 eV at most.", "Energies are electronic ones, extrapolated to no smearing, with no zero-point, thermal or entropy terms and no spin–orbit coupling. They hold for this slab and coverage, and the slab's size wasn't varied for this case."], "doubts": ["Some of these results are doubtful; see the notes after them."], "reacting_bonds": {"site_and_mechanism": "at an O atom bonded to three Hf, with the proton of a neighbour, an OH bonded to one Hf", "bonds_to_form": ["H124–O141", "Si127–O109"], "bonds_to_break": ["O121–H124", "Si127–O141"]}, "outcome": "Two saddles were found on the path. The path's largest rise is from the adsorbed complex to the products apart.", "values": [{"quantity": "barrier, for a part of the step", "definition": "The energy of saddle 1 less that of the adsorbed complex. It's the path's largest rise from a minimum to a later saddle. The path itself starts 0.13 eV above the latter, and no barrier between those two was calculated.", "eV": {"r²SCAN+rVV10": 0.86, "HSE06-D3(BJ)": 0.86, "rev-vdW-DF2": 0.87, "RPBE": 1.14, "ωB97M-V": 0.87}, "agreement": "The slab's 4 methods with dispersion span 0.01 eV, or 1% of r²SCAN+rVV10's value.", "zero_point_term_to_add_eV": {"r²SCAN+rVV10": -0.03}}, {"quantity": "saddle's energy from the gas, for a part of the step", "definition": "The energy of saddle 1 less that of the reactants apart. It's negative where the saddle lies below the gas's level.", "eV": {"r²SCAN+rVV10": -0.51, "HSE06-D3(BJ)": -0.55, "rev-vdW-DF2": -0.23, "RPBE": 1.45, "ωB97M-V": -0.58}, "agreement": "The slab's 4 methods with dispersion agree on the sign, and span 0.35 eV, or 69% of r²SCAN+rVV10's value. RPBE, without dispersion, has the opposite sign to r²SCAN+rVV10."}, {"quantity": "reverse barrier, for a part of the step", "definition": "The energy of saddle 1 less that of the path's end. It's the largest such rise on the way back from the path's end.", "eV": {"r²SCAN+rVV10": 0.64, "HSE06-D3(BJ)": 0.7, "rev-vdW-DF2": 0.68, "RPBE": 1.4, "ωB97M-V": 0.64}, "agreement": "The slab's 4 methods with dispersion span 0.06 eV, or 9% of r²SCAN+rVV10's value.", "zero_point_term_to_add_eV": {"r²SCAN+rVV10": -0.07}}, {"quantity": "largest rise", "definition": "Each method's own largest rise from one state to a later one, between the reactants and the products, among the states that it calculated. In r²SCAN+rVV10 it's from the adsorbed complex to the products apart.", "eV": {"r²SCAN+rVV10": 1.36, "HSE06-D3(BJ)": 1.26, "rev-vdW-DF2": 1.17, "RPBE": 1.45, "ωB97M-V": 1.39}, "agreement": "The slab's 4 methods with dispersion span 0.22 eV, or 16% of r²SCAN+rVV10's value."}, {"quantity": "adsorption energy", "definition": "The energy of the adsorbed complex less that of the reactants apart. It's negative where the gas binds, before it reacts. Only places near the reacting sites were searched.", "eV": {"r²SCAN+rVV10": -1.37, "HSE06-D3(BJ)": -1.41, "rev-vdW-DF2": -1.1, "RPBE": 0.31, "ωB97M-V": -1.46}, "agreement": "The slab's 4 methods with dispersion agree on the sign, and span 0.36 eV, or 26% of r²SCAN+rVV10's value. RPBE, without dispersion, has the opposite sign to r²SCAN+rVV10."}, {"quantity": "reaction energy", "definition": "The energy of the products apart less that of the reactants apart. It's negative where the step releases energy. The surface after was relaxed from this path's end, and may not be in its lowest form.", "eV": {"r²SCAN+rVV10": -0.01, "HSE06-D3(BJ)": -0.16, "rev-vdW-DF2": 0.07, "RPBE": 0.33, "ωB97M-V": -0.07}, "agreement": "The slab's 4 methods with dispersion disagree on the sign, and span 0.23 eV."}, {"quantity": "reaction energy to the lowest product found", "definition": "The same equation's energy, to the lowest product of a separate search over sites and conformers, which a learned potential proposed and DFT relaxed. No path to that product was calculated. This case's series take this value. Its route or site, before it relaxed: at an OH bonded to two Hf, with the proton of a neighbour, an OH bonded to one Hf. In it O115 is bonded to Si127, Hf92 and Hf108; H118 is bonded to O121; O121 is bonded to H118, Hf97 and Hf107; Si127 is bonded to O115, C136, C128 and C132.", "eV": {"r²SCAN+rVV10": -0.54, "HSE06-D3(BJ)": -0.7, "rev-vdW-DF2": -0.43, "RPBE": 0.22, "ωB97M-V": -0.64}, "agreement": "The slab's 4 methods with dispersion agree on the sign, and span 0.27 eV, or 50% of r²SCAN+rVV10's value. RPBE, without dispersion, has the opposite sign to r²SCAN+rVV10."}, {"quantity": "reaction energy before anything leaves", "definition": "The energy of the path's end less that of the reactants apart.", "eV": {"r²SCAN+rVV10": -1.16, "HSE06-D3(BJ)": -1.25, "rev-vdW-DF2": -0.91, "RPBE": 0.05, "ωB97M-V": -1.23}, "agreement": "The slab's 4 methods with dispersion agree on the sign, and span 0.34 eV, or 29% of r²SCAN+rVV10's value. RPBE, without dispersion, has the opposite sign to r²SCAN+rVV10."}, {"quantity": "desorption energy of what leaves", "definition": "The energy of the products apart less that of the path's end. It includes the surface's relaxation afterwards, and no barrier to it was searched for.", "eV": {"r²SCAN+rVV10": 1.15, "HSE06-D3(BJ)": 1.09, "rev-vdW-DF2": 0.98, "RPBE": 0.28, "ωB97M-V": 1.16}, "agreement": "The slab's 4 methods with dispersion agree on the sign, and span 0.18 eV, or 16% of r²SCAN+rVV10's value. RPBE, without dispersion, has the same sign as r²SCAN+rVV10."}], "notes": ["Where two minima follow each other on the path, the saddle between them wasn't located. They can differ in conformation or in bonding.", "No rate is given, since the barrier or the vibrations that were calculated don't support one."], "states": {"about": "All of these are r²SCAN+rVV10's, unless a key names another method. An atom's number is its place in the cell, and a bonded neighbour is any atom within about 1.3 times the sum of the covalent radii, which at a saddle can be a mere contact. Energies count from the surface before the step, with any arriving gas far away. An imaginary wavenumber is from DFT's curvature along a direction that the optimiser's model gave, so its size is a lower limit. Stiff vibrations are the harmonic ones above 1300 cm⁻¹, of the atoms around the reacting bonds alone. A slab's gap and edges are those of the whole thin slab at its k-points, surface states and underside included, so they aren't the material's own. Where a molecule has no bound empty level, its LUMO is a state of its box. The dipole is the whole cell's, and is positive where its positive end is on top.", "in_order": [{"state": "the surface before the step", "is": "a minimum", "lengths_Å": {"O121–H124": 0.96}, "stiff_vibrations_per_cm": [3841], "bonded_neighbours_Å": {"O109": "Hf107 2.16, Hf100 2.16, Hf97 2.19", "O121": "H124 0.96, Hf97 2.03", "H124": "O121 0.96"}, "bader_charges_e": {"O109": -1.38, "O121": -1.25, "H124": 0.57}, "gap_eV": {"r²SCAN+rVV10": 4.86, "HSE06-D3(BJ)": 5.98}, "band_edges_from_the_vacuum_eV": {"r²SCAN+rVV10": {"highest_filled": -7.01, "lowest_empty": -2.15}, "HSE06-D3(BJ)": {"highest_filled": -7.74, "lowest_empty": -1.76}}, "dipole_e_Å": 0.01}, {"state": "the arriving gas", "is": "a molecule of SiC₄H₁₂O", "lengths_Å": {"Si127–O141": 1.65}, "bonded_neighbours_Å": {"Si127": "O141 1.65, C128 1.86, C132 1.87, C136 1.87", "O141": "C140 1.41, Si127 1.65"}, "bader_charges_e": {"Si127": 3.05, "O141": -1.42}, "homo_lumo_gap_eV": {"r²SCAN+rVV10": 6.26, "HSE06-D3(BJ)": 6.7}}, {"state": "the adsorbed complex", "is": "a minimum off the path, the lowest that was found with the gas whole, which may lie at another site", "energy_eV": -1.37, "lengths_Å": {"Si127–O141": 1.72, "O141–Hf106": 2.32, "H130–Hf100": 2.57}, "stiff_vibrations_per_cm": [3842], "bonded_neighbours_Å": {"Hf100": "O79 1.98, O103 2.10, O112 2.11, O94 2.13, O109 2.16, O88 2.24", "Hf106": "O94 2.05, O84 2.07, O86 2.16, O117 2.17, O111 2.19, O112 2.21, O141 2.32", "Si127": "O141 1.72, C132 1.85, C128 1.87, C136 1.87", "H130": "C128 1.09", "O141": "C140 1.45, Si127 1.72, Hf106 2.32"}, "bader_charges_e": {"Hf100": 2.69, "Hf106": 2.75, "Si127": 3.03, "H130": -0.02, "O141": -1.39, "sum over the atoms from the gas": 0.04}, "gap_eV": {"r²SCAN+rVV10": 4.86, "HSE06-D3(BJ)": 5.96}, "dipole_e_Å": 0.55, "other_bonds_since_the_reactants": "Hf106–O141 formed"}, {"state": "the path's start", "is": "a minimum", "energy_eV": -1.24, "lengths_Å": {"H124–O141": 3.0, "Si127–O109": 3.49, "O121–H124": 0.96, "Si127–O141": 1.72}, "other_bonds_since_the_reactants": "Hf107–O141 formed"}, {"state": "saddle 1", "is": "a saddle", "energy_eV": -0.51, "lengths_Å": {"H124–O141": 3.0, "Si127–O109": 2.27, "O121–H124": 0.96, "Si127–O141": 1.8}, "angles_deg": {"O121–H124–O141": 117, "Si127–O141–H124": 59, "O141–Si127–O109": 72}, "imaginary_wavenumber_per_cm": 168, "stiff_vibrations_per_cm": [3839], "bonded_neighbours_Å": {"O109": "Hf100 2.20, Hf107 2.27, Hf97 2.29, Si127 2.27", "O121": "H124 0.96, Hf97 2.02", "H124": "O121 0.96", "Si127": "O141 1.80, O109 2.27, C132 1.89, C128 1.90, C136 1.91", "O141": "C140 1.44, Si127 1.80, Hf107 2.16"}, "bader_charges_e": {"O109": -1.41, "O121": -1.28, "H124": 0.58, "Si127": 2.99, "O141": -1.36}, "gap_eV": {"r²SCAN+rVV10": 4.7, "HSE06-D3(BJ)": 5.72}, "dipole_e_Å": 0.35, "other_bonds_since_the_reactants": "Hf100–C128 and Hf107–O141 formed"}, {"state": "intermediate 1", "is": "a minimum", "energy_eV": -0.78, "lengths_Å": {"H124–O141": 3.09, "Si127–O109": 1.77, "O121–H124": 0.96, "Si127–O141": 2.01}, "other_bonds_since_the_reactants": "Hf100–C128 and Hf107–O141 formed"}, {"state": "intermediate 2", "is": "a minimum", "energy_eV": -1.19, "lengths_Å": {"H124–O141": 2.09, "Si127–O109": 1.63, "O121–H124": 0.98, "Si127–O141": 4.48}, "other_bonds_since_the_reactants": "Hf100–O121, Hf107–O121 and Hf107–O141 formed, and Hf97–O109 and Hf107–O109 parted"}, {"state": "saddle 2", "is": "a saddle", "energy_eV": -0.93, "lengths_Å": {"H124–O141": 1.19, "Si127–O109": 1.62, "O121–H124": 1.23, "Si127–O141": 4.41}, "angles_deg": {"O121–H124–O141": 149, "Si127–O141–H124": 51, "O141–Si127–O109": 52}, "imaginary_wavenumber_per_cm": 773, "stiff_vibrations_per_cm": [1705], "bonded_neighbours_Å": {"O109": "Si127 1.62, Hf100 1.97", "O121": "H124 1.23, Hf97 2.07, Hf100 2.26, Hf107 2.43", "H124": "O141 1.19, O121 1.23, Hf107 2.30", "Si127": "O109 1.62, C132 1.87, C136 1.87, C128 1.88", "O141": "H124 1.19, C140 1.42, Hf107 2.15"}, "bader_charges_e": {"O109": -1.51, "O121": -1.36, "H124": 0.63, "Si127": 3.06, "O141": -1.24}, "gap_eV": {"r²SCAN+rVV10": 4.4, "HSE06-D3(BJ)": 5.43}, "dipole_e_Å": 0.2, "other_bonds_since_the_reactants": "Hf100–O121, Hf107–O121 and Hf107–O141 formed, and Hf97–O109 and Hf107–O109 parted"}, {"state": "the path's end", "is": "a minimum", "energy_eV": -1.16, "lengths_Å": {"H124–O141": 0.98, "Si127–O109": 1.62, "O121–H124": 1.99, "Si127–O141": 4.32}, "stiff_vibrations_per_cm": [1411, 3534], "bonded_neighbours_Å": {"O109": "Si127 1.62, Hf100 1.99", "O121": "Hf97 2.05, Hf107 2.21, Hf100 2.25", "H124": "O141 0.98", "Si127": "O109 1.62, C132 1.87, C128 1.88, C136 1.88", "O141": "H124 0.98, C140 1.44, Hf107 2.32"}, "bader_charges_e": {"O109": -1.53, "O121": -1.37, "H124": 0.62, "Si127": 3.06, "O141": -1.19}, "gap_eV": {"r²SCAN+rVV10": 4.51, "HSE06-D3(BJ)": 5.55}, "dipole_e_Å": 0.33, "other_bonds_since_the_reactants": "Hf100–O121, Hf107–O121 and Hf107–O141 formed, and Hf97–O109 and Hf107–O109 parted"}, {"state": "the surface after the step", "is": "a minimum", "lengths_Å": {"Si127–O109": 1.63}, "bonded_neighbours_Å": {"O109": "Si127 1.63, Hf100 1.97", "O121": "Hf97 2.05, Hf107 2.12, Hf100 2.40", "Si127": "O109 1.63, C132 1.87, C136 1.87, C128 1.88"}, "bader_charges_e": {"O109": -1.51, "O121": -1.36, "Si127": 3.06}, "gap_eV": {"r²SCAN+rVV10": 4.33, "HSE06-D3(BJ)": 5.36}, "band_edges_from_the_vacuum_eV": {"r²SCAN+rVV10": {"highest_filled": -6.43, "lowest_empty": -2.1}, "HSE06-D3(BJ)": {"highest_filled": -7.09, "lowest_empty": -1.73}}, "dipole_e_Å": 0.04, "other_bonds_since_the_reactants": "Hf100–O121 and Hf107–O121 formed, and Hf97–O109 and Hf107–O109 parted"}, {"state": "the leaving gas", "is": "a molecule of CH₄O", "lengths_Å": {"H124–O141": 0.96}, "stiff_vibrations_per_cm": [1360, 3832], "bonded_neighbours_Å": {"H124": "O141 0.96", "O141": "H124 0.96, C140 1.42"}, "bader_charges_e": {"H124": 0.56, "O141": -1.11}, "homo_lumo_gap_eV": {"r²SCAN+rVV10": 6.43, "HSE06-D3(BJ)": 7.07}}]}, "structures": {"about": "Positions in Å of the reacting groups and the atoms that hold them, with the vacuum along +z. The slab is periodic in its plane, so two bonded atoms may be printed a cell apart. The minima and saddles are r²SCAN+rVV10's.", "the path's start": "Hf97 -3.61 9.28 14.78; Hf100 -1.12 6.88 14.81; Hf107 -0.62 10.83 15.17; O109 -1.55 8.89 15.35; O121 -3.91 8.73 16.73; H124 -3.11 8.71 17.26; Si127 -0.57 9.58 18.63; C128 -0.52 7.85 17.94; H129 -0.16 7.21 18.74; H130 0.19 7.77 17.12; H131 -1.50 7.46 17.64; C132 1.09 9.97 19.36; H133 1.23 9.40 20.28; H134 1.89 9.69 18.66; H135 1.22 11.03 19.60; C136 -1.93 9.62 19.92; H137 -1.89 10.48 20.58; H138 -1.85 8.72 20.54; H139 -2.91 9.61 19.45; C140 -1.02 12.12 18.14; O141 -0.98 10.81 17.50; H142 -1.00 12.00 19.22; H143 -1.93 12.63 17.84; H144 -0.13 12.68 17.83", "saddle 1": "Hf97 -3.64 9.28 14.84; Hf100 -1.10 6.85 14.86; Hf107 -0.61 10.87 15.14; O109 -1.53 8.86 15.64; O121 -4.12 8.75 16.73; H124 -3.58 8.89 17.51; Si127 -1.03 8.98 17.85; C128 -1.07 7.09 17.67; H129 -0.92 6.69 18.68; H130 -0.22 6.66 17.12; H131 -2.02 6.68 17.33; C132 0.66 9.11 18.69; H133 0.58 8.61 19.66; H134 1.40 8.56 18.11; H135 1.04 10.12 18.85; C136 -2.39 9.18 19.18; H137 -1.89 9.30 20.15; H138 -3.01 8.28 19.29; H139 -3.04 10.04 19.06; C140 -0.96 11.74 18.14; O141 -1.18 10.66 17.22; H142 -0.99 11.37 19.17; H143 -1.75 12.48 17.99; H144 0.02 12.19 17.96", "saddle 2": "Hf97 -3.64 9.34 14.58; Hf100 -1.13 6.85 15.10; Hf107 -0.59 11.00 15.17; O109 -0.83 6.91 17.05; O121 -1.85 8.95 15.55; H124 -1.66 9.55 16.60; Si127 -1.16 6.32 18.52; C128 -1.44 4.47 18.47; H129 -1.60 4.06 19.47; H130 -0.58 3.95 18.05; H131 -2.34 4.24 17.88; C132 0.27 6.70 19.67; H133 0.11 6.33 20.68; H134 1.18 6.24 19.28; H135 0.44 7.78 19.73; C136 -2.72 7.15 19.15; H137 -3.05 6.75 20.11; H138 -3.53 7.00 18.43; H139 -2.57 8.22 19.27; C140 -2.11 11.17 18.11; O141 -1.26 10.52 17.16; H142 -2.77 10.43 18.57; H143 -2.71 11.95 17.63; H144 -1.49 11.63 18.88", "the path's end": "Hf97 -3.61 9.35 14.57; Hf100 -1.13 6.90 15.08; Hf107 -0.63 10.92 15.15; O109 -0.88 7.05 17.05; O121 -1.76 9.03 15.40; H124 -1.48 9.67 17.26; Si127 -1.18 6.44 18.52; C128 -1.46 4.59 18.47; H129 -1.56 4.17 19.48; H130 -0.61 4.09 18.00; H131 -2.38 4.36 17.92; C132 0.28 6.81 19.64; H133 0.13 6.44 20.65; H134 1.18 6.35 19.23; H135 0.46 7.89 19.71; C136 -2.73 7.27 19.18; H137 -3.03 6.87 20.16; H138 -3.56 7.12 18.48; H139 -2.58 8.34 19.31; C140 -2.27 11.30 18.09; O141 -1.23 10.61 17.37; H142 -2.33 10.90 19.10; H143 -3.23 11.20 17.59; H144 -1.99 12.35 18.11"}, "notes_on_the_results": {"doubts": ["Si127–O141 parted between intermediate 1 and intermediate 2, where no saddle was located, so the saddles given are those of other parts of the step.", "In the adsorbed complex, from which the barrier counts, the gas is bonded to Hf106 and not to the reacting site. By the saddle that hold has given way to Hf107–O141, and the value includes that change.", "This path's product lies 0.5 eV above the lowest that was found in r²SCAN+rVV10, so the rise to it is this path's alone, and the step's may be far lower."]}, "run_times": ["search for the step's paths with the learned potential PET-MAD and D3(BJ) (144 atoms): 17,282 s on 16 vCPUs (AMD EPYC).", "first guesses at the step's saddles with the learned potential PET-MAD and D3(BJ) (144 atoms): 751 s on 16 vCPUs (AMD EPYC).", "searches for saddles and their ends with a learned potential, and not DFT, 3 runs (144 atoms): 45 to 413 s each on one shared H100.", "turning groups about their bonds, with no energies: 4 s on 4 vCPUs (AMD EPYC).", "relaxations with a learned potential, and not DFT, 2 runs (138 to 144 atoms): 49 to 59 s each on one shared H100.", "checks of the proposed structures with the learned potential PET-MAD and D3(BJ), 2 runs (144 atoms): 43 to 445 s each on 8 vCPUs (AMD EPYC).", "r²SCAN+rVV10 relaxation in our DFT code, with the learned potential PET-MAD choosing the steps, 10 runs (126 to 144 atoms): 44 to 140 s each on 16 vCPUs (AMD EPYC).", "r²SCAN+rVV10 single point in our DFT code, with a search for lower electronic states, 16 runs (126 to 144 atoms): 99 to 274 s each on 16 vCPUs (AMD EPYC).", "r²SCAN+rVV10 relaxation of a molecule in our DFT code, with the learned potential PET-MAD choosing the steps, 3 runs (6 to 18 atoms): 27 to 40 s each on 8 vCPUs (AMD EPYC).", "r²SCAN+rVV10 single point of a molecule in our DFT code, with a search for lower electronic states, 3 runs (6 to 18 atoms): 22 to 50 s each on 8 vCPUs (AMD EPYC).", "r²SCAN+rVV10 search for saddles and their ends in our DFT code, with the learned potential PET-MAD choosing the steps (144 atoms): 3,322 s on 16 vCPUs (AMD EPYC).", "search for the lowest product with the learned potential PET-MAD and D3(BJ) (144 atoms): 896 s on 16 vCPUs (AMD EPYC).", "rev-vdW-DF2 single point in our DFT code, with a search for lower electronic states, 2 runs (126 to 138 atoms): 54 to 108 s each on 16 vCPUs (AMD EPYC).", "RPBE single point in our DFT code, with a search for lower electronic states, 2 runs (126 to 138 atoms): 48 to 86 s each on 16 vCPUs (AMD EPYC).", "HSE06-D3(BJ) single point in our DFT code, with a search for lower electronic states, 2 runs (126 to 138 atoms): 23 to 24 s each on one H200.", "ωB97M-V single point in our DFT code, with a search for lower electronic states, 2 runs (126 to 138 atoms): 51 to 54 s each on one H200.", "rev-vdW-DF2 single point of a molecule in our DFT code, with a search for lower electronic states, 2 runs (6 to 18 atoms): 23 to 39 s each on 8 vCPUs (AMD EPYC, Intel Xeon).", "RPBE single point of a molecule in our DFT code, with a search for lower electronic states, 2 runs (6 to 18 atoms): 14 to 22 s each on 8 vCPUs (AMD EPYC, Intel Xeon).", "HSE06-D3(BJ) single point of a molecule in our DFT code, with a search for lower electronic states, 2 runs (6 to 18 atoms): 24 to 59 s each on 8 vCPUs (AMD EPYC, Intel Xeon).", "ωB97M-V single point of a molecule in our DFT code, with a search for lower electronic states, 2 runs (6 to 18 atoms): 50 to 114 s each on 8 vCPUs (AMD EPYC).", "rev-vdW-DF2 single points on 5 structures in our DFT code, with a search for lower electronic states (144 atoms): 681 s on 16 vCPUs (AMD EPYC).", "RPBE single points on 5 structures in our DFT code, with a search for lower electronic states (144 atoms): 334 s on 16 vCPUs (AMD EPYC).", "HSE06-D3(BJ) single points on 5 structures in our DFT code, with a search for lower electronic states (144 atoms): 102 s on one H200.", "ωB97M-V single points on 5 structures in our DFT code, with a search for lower electronic states (144 atoms): 261 s on one H200.", "r²SCAN+rVV10 force constants by finite differences in our DFT code, 6 runs (126 to 144 atoms): 342 to 1,730 s each on 16 vCPUs (AMD EPYC, Intel Xeon).", "r²SCAN+rVV10 force constants by finite differences in our DFT code, 2 runs (6 to 18 atoms): 63 to 220 s each on 8 vCPUs (AMD EPYC)."]}